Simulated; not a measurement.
{"material": "Pt(111) on AlN(10−10) (wurtzite structure)", "family": "metal films on covalent crystals", "design": {"metal": "Pt(111)", "substrate": "AlN(10-10)"}, "interface": "Pt(111) on AlN(10−10) (wurtzite structure)", "metal_structure": "fcc", "model": "A clean film on a clean face, at 0 K. It is strained to a common cell with at least six of its atoms to a layer, and never to a smaller one or a multiple of that, even where the two lattices match, so it usually meets the face at many different sites. The work of adhesion is the work to part them, or twice the metal's surface energy if that is less. The contact angle follows from it by the Young–Dupré equation.", "method": "r²SCAN+rVV10 with PAW at 450 eV, in the DFT code. The learned potential PET-MAD searched for the face's reconstruction and the film's placing, and DFT relaxed the lowest that it found, with the ceramic's lower half held and the film's outer layers rigid. There is no dipole correction. Each material's crystal and surface energy, and an insulator's band edges, were calculated once beforehand, and aren't among this design's timed runs.", "check_against_measurements": {"summary": "This method failed its check. The work of adhesion was compared with published wetting, mostly read at second hand. Nearly all is of liquid drops, whose works were divided by 0.78, the median ratio of the liquids' measured tensions to the calculated surface energies. On 27 pairs, changes were 0.65 J/m² off, where 0.45 was allowed and predicting none gives 0.61, and the values were 0.7 J/m² too high on average, perhaps because the measured faces were oxidised. Changes of metal on one crystal were 0.44 off, against 0.70, and changes of crystal 0.92, against 0.36. The angle was not scored, and the height and the barrier are unchecked. Only six of the listed crystals were compared, and no film of Sb, Bi or a compound.", "properties": {}}, "work_of_adhesion_J_per_m2": 2.76, "work_to_part_J_per_m2": 2.76, "work_to_part_before_sides_relax_J_per_m2": 3.4, "work_to_part_by_PET_MAD_J_per_m2": 2.17, "given_back_as_sides_relax_J_per_m2": {"film": 0.16, "ceramic": 0.48}, "contact_angle_degrees": 72, "metal_surface_energy_J_per_m2": 2.1, "ceramic_surface_energy_mean_of_both_faces_J_per_m2": 2.61, "first_layer_above_highest_ceramic_atom_angstrom": 2.17, "first_layer_to_nearest_ceramic_atom": {"Pt–Al": {"least_angstrom": 2.43, "mean_angstrom": 2.74, "film_atoms": 12, "film_atoms_near_the_least": 6, "near_means_within_angstrom": 0.35}, "Pt–N": {"least_angstrom": 2.12, "mean_angstrom": 2.77, "film_atoms": 12, "film_atoms_near_the_least": 5, "near_means_within_angstrom": 0.35}}, "in_the_top_angstrom_of_a_cell_of_the_bare_face": "2 N and 2 Al", "area_angstrom2": 77.1, "film_principal_strains": [0.0342, -0.0685], "angle_as_laid_between_film_shortest_in_plane_bond_and_face_shortest_repeat_degrees": 0.0, "k_mesh": [5, 2, 1], "electron_barrier_with_HSE06_edges_eV": 3.58, "ceramic_HSE06_gap_on_its_mesh_eV": 5.63, "barrier_range_over_the_middle_atoms_eV": 0.47, "barrier_definition": "The bulk's HSE06 conduction edge, lined up on the electrostatic potential at the slab's middle atoms, less the slab's r²SCAN+rVV10 Fermi level. The range is the span of those atoms' line-ups. That span is between single sites of a thin, relaxed slab, and isn't the mean's error. In 173 test designs the innermost atoms alone moved the mean by at most about 0.25 eV.", "bulk_HSE06_and_r2SCAN_edges_seconds_on_16_CPUs": 20, "structure_relaxed_by_PET_MAD": {"cell_angstrom": [[0.0, 4.973, 0.0], [-15.515, 0.0, 0.0], [0.0, 0.0, 29.217]], "elements": ["Al", "Al", "Al", "Al", "Al", "N", "N", "N", "N", "N", "Al", "Al", "Al", "Al", "Al", "N", "N", "N", "N", "N", "Al", "Al", "Al", "Al", "Al", "N", "N", "N", "N", "N", "Al", "Al", "Al", "Al", "Al", "N", "N", "N", "N", "N", "Al", "Al", "Al", "Al", "Al", "N", "N", "N", "N", "N", "Al", "Al", "Al", "Al", "Al", "N", "N", "N", "N", "N", "Al", "Al", "Al", "Al", "Al", "N", "N", "N", "N", "N", "Al", "Al", "Al", "Al", "Al", "N", "N", "N", "N", "N", "Pt", "Pt", "Pt", "Pt", "Pt", "Pt", "Pt", "Pt", "Pt", "Pt", "Pt", "Pt", "Pt", "Pt", "Pt", "Pt", "Pt", "Pt", "Pt", "Pt", "Pt", "Pt", "Pt", "Pt", "Pt", "Pt", "Pt", "Pt", "Pt", "Pt", "Pt", "Pt", "Pt", "Pt", "Pt", "Pt", "Pt", "Pt", "Pt", "Pt", "Pt", "Pt", "Pt", "Pt", "Pt", "Pt", "Pt", "Pt"], "positions_angstrom": [[-12.412, 0.126, 5.695], [-9.308, 0.126, 5.695], [-6.206, 0.126, 5.695], [-3.103, 0.126, 5.695], [-15.514, 0.126, 5.695], [-12.412, 1.876, 5.5], [-9.309, 1.876, 5.5], [-6.206, 1.876, 5.5], [-3.103, 1.876, 5.5], [0.0, 1.876, 5.5], [-10.86, 2.459, 6.265], [-7.757, 2.459, 6.265], [-4.654, 2.459, 6.265], [-1.551, 2.459, 6.265], [-13.963, 2.459, 6.265], [-10.86, 4.358, 6.333], [-7.757, 4.358, 6.333], [-4.654, 4.358, 6.333], [-1.551, 4.358, 6.333], [-13.963, 4.358, 6.333], [-10.86, 0.015, 8.169], [-7.757, 0.015, 8.169], [-4.654, 0.015, 8.169], [-1.551, 0.015, 8.169], [-13.963, 0.015, 8.169], [-10.86, 1.901, 8.143], [-7.757, 1.901, 8.143], [-4.654, 1.901, 8.143], [-1.552, 1.901, 8.143], [-13.963, 1.901, 8.143], [-12.412, 2.483, 9.022], [-9.309, 2.483, 9.022], [-6.206, 2.483, 9.022], [-3.103, 2.483, 9.022], [0.0, 2.483, 9.022], [-12.412, 4.38, 9.022], [-9.309, 4.38, 9.022], [-6.206, 4.38, 9.022], [-3.103, 4.38, 9.022], [0.0, 4.38, 9.022], [-12.415, 4.968, 10.853], [-9.308, 4.973, 10.824], [-6.205, 4.975, 10.814], [-3.103, 4.973, 10.824], [0.005, 4.968, 10.853], [-12.414, 1.896, 10.83], [-9.307, 1.895, 10.815], [-6.205, 1.894, 10.808], [-3.103, 1.894, 10.814], [0.005, 1.896, 10.829], [-10.853, 2.484, 11.704], [-7.752, 2.487, 11.686], [-4.657, 2.487, 11.686], [-1.556, 2.484, 11.703], [-13.962, 2.478, 11.733], [-10.85, 4.378, 11.731], [-7.751, 4.377, 11.698], [-4.659, 4.377, 11.698], [-1.56, 4.378, 11.73], [-13.962, 4.381, 11.793], [-10.816, 4.964, 13.547], [-7.73, 4.965, 13.497], [-4.679, 4.965, 13.497], [-1.595, 4.963, 13.545], [-13.963, 4.962, 13.645], [-10.834, 1.867, 13.493], [-7.739, 1.86, 13.468], [-4.669, 1.861, 13.467], [-1.575, 1.867, 13.492], [-13.962, 1.875, 13.541], [-12.376, 2.463, 14.385], [-9.265, 2.459, 14.37], [-6.204, 2.459, 14.376], [-3.143, 2.459, 14.37], [-15.55, 2.463, 14.385], [-12.342, 4.336, 14.419], [-9.241, 4.325, 14.335], [-6.205, 4.324, 14.323], [-3.169, 4.325, 14.335], [-0.07, 4.336, 14.417], [-7.502, 6.891, 16.572], [-6.201, 4.441, 16.459], [-10.096, 6.852, 16.64], [-8.845, 4.416, 16.46], [-12.671, 6.847, 16.738], [-11.447, 4.4, 16.484], [-15.24, 6.845, 16.736], [-13.958, 4.383, 16.823], [-17.818, 6.862, 16.64], [-16.469, 4.402, 16.486], [-20.413, 6.896, 16.571], [-19.073, 4.424, 16.459], [-7.495, 4.368, 18.928], [-6.2, 6.848, 19.038], [-10.082, 4.384, 18.933], [-8.777, 6.866, 19.063], [-12.648, 4.412, 19.127], [-11.356, 6.888, 19.116], [-15.266, 4.41, 19.125], [-13.956, 6.92, 19.149], [-17.833, 4.38, 18.932], [-16.557, 6.886, 19.116], [-20.418, 4.362, 18.927], [-19.136, 6.858, 19.062], [-7.49, 6.619, 21.45], [-6.197, 4.133, 21.45], [-10.076, 6.619, 21.45], [-8.783, 4.133, 21.45], [-12.662, 6.619, 21.45], [-11.369, 4.133, 21.45], [-15.247, 6.619, 21.45], [-13.954, 4.133, 21.45], [-17.833, 6.619, 21.45], [-16.54, 4.133, 21.45], [-20.419, 6.619, 21.45], [-19.126, 4.133, 21.45], [-7.49, 8.276, 23.716], [-6.197, 5.79, 23.716], [-10.076, 8.276, 23.716], [-8.783, 5.79, 23.716], [-12.662, 8.276, 23.716], [-11.369, 5.79, 23.716], [-15.247, 8.276, 23.716], [-13.954, 5.79, 23.716], [-17.833, 8.276, 23.716], [-16.54, 5.79, 23.716], [-20.419, 8.276, 23.716], [-19.126, 5.79, 23.716]]}, "structure_relaxed_by_DFT": {"cell_angstrom": [[0.0, 4.973, 0.0], [-15.515, 0.0, 0.0], [0.0, 0.0, 29.217]], "elements": ["Al", "Al", "Al", "Al", "Al", "N", "N", "N", "N", "N", "Al", "Al", "Al", "Al", "Al", "N", "N", "N", "N", "N", "Al", "Al", "Al", "Al", "Al", "N", "N", "N", "N", "N", "Al", "Al", "Al", "Al", "Al", "N", "N", "N", "N", "N", "Al", "Al", "Al", "Al", "Al", "N", "N", "N", "N", "N", "Al", "Al", "Al", "Al", "Al", "N", "N", "N", "N", "N", "Al", "Al", "Al", "Al", "Al", "N", "N", "N", "N", "N", "Al", "Al", "Al", "Al", "Al", "N", "N", "N", "N", "N", "Pt", "Pt", "Pt", "Pt", "Pt", "Pt", "Pt", "Pt", "Pt", "Pt", "Pt", "Pt", "Pt", "Pt", "Pt", "Pt", "Pt", "Pt", "Pt", "Pt", "Pt", "Pt", "Pt", "Pt", "Pt", "Pt", "Pt", "Pt", "Pt", "Pt", "Pt", "Pt", "Pt", "Pt", "Pt", "Pt", "Pt", "Pt", "Pt", "Pt", "Pt", "Pt", "Pt", "Pt", "Pt", "Pt", "Pt", "Pt"], "positions_angstrom": [[-12.412, 0.126, 5.695], [-9.308, 0.126, 5.695], [-6.206, 0.126, 5.695], [-3.103, 0.126, 5.695], [-15.514, 0.126, 5.695], [-12.412, 1.876, 5.5], [-9.309, 1.876, 5.5], [-6.206, 1.876, 5.5], [-3.103, 1.876, 5.5], [0.0, 1.876, 5.5], [-10.86, 2.459, 6.265], [-7.757, 2.459, 6.265], [-4.654, 2.459, 6.265], [-1.551, 2.459, 6.265], [-13.963, 2.459, 6.265], [-10.86, 4.358, 6.333], [-7.757, 4.358, 6.333], [-4.654, 4.358, 6.333], [-1.551, 4.358, 6.333], [-13.963, 4.358, 6.333], [-10.86, 0.015, 8.169], [-7.757, 0.015, 8.169], [-4.654, 0.015, 8.169], [-1.551, 0.015, 8.169], [-13.963, 0.015, 8.169], [-10.86, 1.901, 8.143], [-7.757, 1.901, 8.143], [-4.654, 1.901, 8.143], [-1.552, 1.901, 8.143], [-13.963, 1.901, 8.143], [-12.412, 2.483, 9.022], [-9.309, 2.483, 9.022], [-6.206, 2.483, 9.022], [-3.103, 2.483, 9.022], [0.0, 2.483, 9.022], [-12.412, 4.38, 9.022], [-9.309, 4.38, 9.022], [-6.206, 4.38, 9.022], [-3.103, 4.38, 9.022], [0.0, 4.38, 9.022], [-12.415, 4.966, 10.846], [-9.307, 4.97, 10.821], [-6.205, 4.973, 10.811], [-3.103, 4.97, 10.821], [0.005, 4.966, 10.846], [-12.415, 1.893, 10.827], [-9.307, 1.891, 10.815], [-6.205, 1.891, 10.81], [-3.103, 1.891, 10.815], [0.004, 1.893, 10.826], [-10.855, 2.479, 11.698], [-7.753, 2.483, 11.685], [-4.657, 2.483, 11.684], [-1.555, 2.479, 11.698], [-13.963, 2.476, 11.723], [-10.85, 4.374, 11.724], [-7.75, 4.373, 11.697], [-4.66, 4.373, 11.697], [-1.56, 4.374, 11.724], [-13.963, 4.377, 11.781], [-10.819, 4.958, 13.537], [-7.73, 4.96, 13.497], [-4.678, 4.96, 13.497], [-1.59, 4.958, 13.537], [-13.962, 4.958, 13.629], [-10.84, 1.861, 13.477], [-7.742, 1.856, 13.459], [-4.666, 1.856, 13.458], [-1.568, 1.861, 13.477], [-13.962, 1.869, 13.513], [-12.383, 2.455, 14.369], [-9.275, 2.452, 14.358], [-6.204, 2.454, 14.371], [-3.133, 2.452, 14.359], [-15.54, 2.455, 14.369], [-12.344, 4.322, 14.4], [-9.244, 4.316, 14.328], [-6.204, 4.319, 14.327], [-3.164, 4.316, 14.328], [-0.064, 4.322, 14.399], [-7.496, 6.904, 16.569], [-6.202, 4.448, 16.446], [-10.082, 6.864, 16.627], [-8.844, 4.424, 16.43], [-12.667, 6.824, 16.703], [-11.445, 4.399, 16.459], [-15.25, 6.823, 16.703], [-13.959, 4.363, 16.775], [-17.836, 6.866, 16.626], [-16.474, 4.4, 16.457], [-20.422, 6.901, 16.568], [-19.075, 4.423, 16.43], [-7.504, 4.427, 18.884], [-6.202, 6.912, 18.993], [-10.098, 4.433, 18.876], [-8.779, 6.916, 19.014], [-12.655, 4.513, 19.066], [-11.358, 6.964, 19.049], [-15.264, 4.51, 19.065], [-13.959, 7.04, 19.076], [-17.82, 4.432, 18.876], [-16.56, 6.962, 19.048], [-20.414, 4.424, 18.884], [-19.139, 6.914, 19.014], [-7.494, 6.621, 21.365], [-6.201, 4.135, 21.365], [-10.079, 6.621, 21.365], [-8.786, 4.135, 21.365], [-12.665, 6.621, 21.365], [-11.372, 4.135, 21.365], [-15.251, 6.621, 21.365], [-13.958, 4.135, 21.365], [-17.837, 6.621, 21.365], [-16.544, 4.135, 21.365], [-20.422, 6.621, 21.365], [-19.13, 4.135, 21.365], [-7.494, 8.279, 23.632], [-6.201, 5.792, 23.632], [-10.079, 8.279, 23.632], [-8.786, 5.792, 23.632], [-12.665, 8.279, 23.632], [-11.372, 5.792, 23.632], [-15.251, 8.279, 23.632], [-13.958, 5.792, 23.632], [-17.837, 8.279, 23.632], [-16.544, 5.792, 23.632], [-20.422, 8.279, 23.632], [-19.13, 5.792, 23.632]]}, "run_times": ["search of a film's placings with PET-MAD (128 atoms): 97 s on 16 vCPUs (AMD EPYC).", "r²SCAN+rVV10 relaxation of a slab, 5 runs (48 to 128 atoms): 43 to 275 s each on 16 vCPUs (AMD EPYC, Intel Xeon).", "r²SCAN+rVV10 levels of a slab (128 atoms): 171 s on 16 vCPUs (Intel Xeon)."]}